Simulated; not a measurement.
{"formula": "PtHg", "space_group": "P4/mmm", "property": "core-level shift in X-ray photoemission", "of": {"line": "Hg 4f", "reference": "mercury, in space group 166"}, "method": {"name": "r²SCAN without spin–orbit coupling, with a core electron lifted to the Fermi level on one atom in a supercell of 32 atoms, and the valence electrons relaxed (ΔSCF). Our own script subtracts the reference crystal's result", "program": "VASP 6.6.1", "known_error": "In our tests on 43 lines of metals it missed the measured shifts by 0.3 eV on average, and Pd's and Pt's in intermetallics were about 0.6 too high."}, "notes": ["A positive shift is a higher binding energy than the reference's. The initial-state part is from the level's depth in the ground state, and the screening part is positive where the hole is screened less well than in the reference. Satellites, vibrations and surfaces are left out.", "The level's depth is from the crystal's own cell, and the screening part from two runs of the supercell with the same settings, with the hole and without. There the hole's atom is a species of its own, and the others may have softer PAW files.", "The reference was calculated at its measured structure."], "values": {"binding_energy_from_the_fermi_level_eV": 99.96, "binding_energy_shift_eV": 0.06, "initial_state_part_eV": 0.11, "screening_part_eV": -0.04, "counted_from": "the Fermi level", "reference_counted_from": "the Fermi level"}, "structure": {"cell": {"a": 3.002, "c": 3.906}, "sites": [["Pt", "1a", 0, 0, 0], ["Hg", "1d", 0.5, 0.5, 0.5]], "relaxed_in": "r²SCAN", "starting_structure": "a measured one from the Crystallography Open Database"}, "ground_state": {"method": "r²SCAN", "program": "our DFT code", "energy_above_hull_meV_per_atom": 84, "magnetic_order": "none"}, "run_times": {"this_property": ["VASP, r²SCAN ground state with its core levels, 2 runs: 39 s (1 atom, 22×22×22 k-mesh) and 48 s (2 atoms, 5,808 k-points) on 16 vCPUs (AMD EPYC).", "VASP, r²SCAN ΔSCF core-level binding energy from a ground state and a core-hole run, 2 runs: 4.9 min (27 atoms, 50 k-points) and 5.7 min (32 atoms, 75 k-points) on 16 vCPUs (AMD EPYC).", "Together these used 3.2 vCPU-hours.", "Its runs, timed or not, include those on its reference."]}}